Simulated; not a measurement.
{"formula": "GaTe", "space_group": "P6_3/mmc", "property": "infrared spectrum", "method": {"name": "r²SCAN+rVV10, from the harmonic vibrations at Γ and the Born charges, with the response to a field in r²SCAN", "program": "dft", "known_error": "In our tests of r²SCAN on 200 measured infrared and Raman lines of 41 crystals, half of the frequencies were within 1.6% and nine in ten within 7%, soft ones worst, but no intensity was compared with a measurement."}, "notes": ["The lines are at their harmonic, transverse frequencies. Stability away from Γ wasn't calculated. Only some are described one by one, mostly the strongest. Intensities are areas, averaged over directions and for a mole of the formula as it's written. A relative one has the largest as 100, and is null where symmetry forbids the line. Brackets give the direction of the field that is absorbed. Only the main shares of the kinetic energy are given. A line with no motion named may still stretch bonds.", "The values leave out spin–orbit coupling.", "The remaining notes are on the crystal's structure and ground state.", "Without spin–orbit coupling, a narrow gap in r²SCAN+rVV10 of a compound of Sb, Te, Hg or Tl can be too wide as well as too narrow."], "caution": "Some of these results are doubtful; see the notes after them.", "structure": {"cell": {"a": 4.068, "c": 16.987}, "sites": [["Ga", "4f", "1/3", "2/3", 0.1786], ["Te", "4f", "1/3", "2/3", 0.6044]], "relaxed_in": "r²SCAN+rVV10", "starting_structure": "a calculated one from the Materials Project"}, "values": {"infrared_active_lines": 2, "strongest_line_cm-1": 181, "its_intensity_km_per_mol": 185, "total_intensity_km_per_mol": 197, "highest_polar_longitudinal_frequency_cm-1": 203, "lines": [{"frequency_cm-1": 17, "symmetry": "E2g", "relative_intensity": null, "raman_active": true, "kinetic_energy": "Te 64%, Ga 36%"}, {"frequency_cm-1": 181, "symmetry": "E1u (⊥ c)", "relative_intensity": 100, "raman_active": false, "kinetic_energy": "Ga 65%, Te 35%", "motion": "stretches Ga–Te"}, {"frequency_cm-1": 197, "symmetry": "A2u (∥ c)", "relative_intensity": 7, "raman_active": false, "kinetic_energy": "Ga 65%, Te 35%"}, {"frequency_cm-1": 288, "symmetry": "B2u", "relative_intensity": null, "raman_active": false, "kinetic_energy": "Ga 93%"}], "all_absorbing_lines_cm-1": [181, 197], "their_relative_intensities": [100, 7]}, "ground_state": {"method": "r²SCAN+rVV10", "program": "dft", "energy_above_hull_meV_per_atom": 0, "magnetic_order": "none"}, "notes_on_the_results": {"notes": ["By symmetry, the optical modes are 2A1g + 2E1g + 2E2g, seen in Raman spectra alone; A2u + E1u, seen in infrared spectra alone; and 2B1g + 2B2u + 2E2u, seen in neither.", "The Born charges, as means over directions and each element's atoms, are 1.63 for Ga and −1.63 for Te.", "The lowest vibration at Γ, at 17 cm⁻¹, is too near zero to tell whether the crystal would distort."]}, "run_times": {"this_property": ["r²SCAN+rVV10 finite-difference Γ-point phonons with their ground state (8 atoms, 128 k-points): 84 s on 16 vCPUs (AMD EPYC).", "r²SCAN DFPT permittivity and Born charges with their ground state (8 atoms, 128 k-points, 576-point k-mesh for the field's response in a reduced basis): 3.4 min on 16 vCPUs (Intel Xeon).", "Together these used 77 vCPU-minutes."]}}